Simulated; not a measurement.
{"formula": "Sr2ScBi2", "space_group": "Ibam", "property": "a calculation that gave no result", "of": {"calculation": "a fit to the energies of spin orders", "settings": {"transition": "Néel"}}, "method": {"name": "a fit to the energies of spin orders, for the crystal as relaxed in r²SCAN+rVV10", "program": "The DFT code for the ground state"}, "notes": ["The remaining notes are on the crystal's structure and ground state.", "Without spin–orbit coupling, the gap in r²SCAN+rVV10 of a compound of Pb, Bi or Po can be far wider than the real one, as it is in PbTe and Bi₂Te₃.", "r²SCAN+rVV10 can choose the wrong magnetic order, or give one to a crystal that really has none."], "caution": "Some of these results are doubtful; see the notes after them.", "structure": {"cell": {"a": 7.643, "b": 13.95, "c": 6.801}, "sites": [["Sr", "8j", 0.1767, 0.3546, 0], ["Sc", "4a", 0, 0, 0.25], ["Bi", "8j", 0.2351, 0.1151, 0]], "relaxed_in": "r²SCAN+rVV10", "starting_structure": "a calculated one from the Alexandria database"}, "ground_state": {"method": "r²SCAN+rVV10", "program": "dft", "energy_above_hull_meV_per_atom": 62, "magnetic_order": "antiferromagnetic"}, "notes_on_the_results": {"notes": ["Those differ slightly, which adds to the error of any difference between the runs, and can by itself fail a check.", "The calculation in r²SCAN+rVV10 gave no ordering temperature. The couplings were to be fitted to the energies of collinear orders. 12 runs were made, in cells of up to 20 atoms, of which 5 are left out, for moments that changed their sizes or directions. The k-meshes have 30 to 72 points. That leaves too few to fix the couplings, so there are no values. Spins that turn over or change size with their order don't follow a Heisenberg model."]}, "run_times": {"this_calculation": ["r²SCAN+rVV10 single point, 14 runs (20 atoms, spin-polarised): from 14 s to 48 s (both of those: 30 k-points) on 16 vCPUs, summing to 6.5 min.", "r²SCAN+rVV10 single point (10 atoms, 72 k-points, spin-polarised): 30 s on 4 vCPUs (Intel Xeon).", "r²SCAN+rVV10 single point, 2 runs (10 atoms, 72 k-points, spin-polarised): 5.6 to 7.9 min each on 4 vCPUs (Intel Xeon).", "Together these used 2.7 vCPU-hours."]}}